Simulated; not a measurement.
{"formula": "LaCoGe", "space_group": "P4/nmm", "property": "magnetic ground state among collinear orders", "method": {"name": "r²SCAN", "program": "dft", "known_error": "On metals of V to Ni other than oxides and halides in our tests, it told rightly whether a magnet has a net moment or is an antiferromagnet in 82 of 96, made strong magnets' net moments 14% too large on average, and gave moments to 13 of 22 that have no magnetic order."}, "notes": ["The moments are spins alone, and a site's is that within a sphere whose radius is about 0.4 of its atom's shortest bond.", "r²SCAN puts the magnetic metals Cr, Fe and Co too low in energy beside many of their compounds, so one that has been made can seem unstable, most of all where that element is among its competing phases.", "r²SCAN can give a metal moments that are too large, or that the real one lacks, and can choose the wrong order."], "caution": "Some of these results are doubtful; see the notes after them.", "structure": {"origin_choice": 2, "cell": {"a": 4.319, "c": 6.805}, "sites": [["La", "2c", 0.25, 0.25, 0.3038], ["Co", "2a", 0.75, 0.25, 0], ["Ge", "2c", 0.25, 0.25, 0.8192]], "relaxed_in": "r²SCAN", "starting_structure": "a measured one from the Crystallography Open Database"}, "values": {"magnetic_order": "antiferromagnetic", "kind_of_order_is_decided_in_this_method": true, "net_moment_μB_per_formula_unit": 0.0, "site_moments_μB": {"La": [0.07, -0.07, 0.0], "Co": [1.48, -1.48], "Ge": [0.04, -0.04, 0.0]}, "list_of_orders": [{"order": "the ground state's order (spins opposed in 1/4 of the Co–Co pairs at 3.07 Å and half at 6.74 Å)", "energy_meV_per_magnetic_atom": -25}, {"order": "spins opposed in 1/4 of the Co–Co pairs at 3.07 Å and all at 6.74 Å", "energy_meV_per_magnetic_atom": -22}, {"order": "spins opposed in half of the Co–Co pairs at 3.07 Å and all at 6.74 Å", "energy_meV_per_magnetic_atom": -8.5}, {"order": "spins opposed in half of the Co–Co pairs at 3.07 Å and half at 6.74 Å", "energy_meV_per_magnetic_atom": -8.3}, {"order": "parallel spins", "energy_meV_per_magnetic_atom": 0}, {"order": "spins opposed in all of the Co–Co pairs at 3.07 Å and all at 6.74 Å", "energy_meV_per_magnetic_atom": 72}]}, "measured": ["Measurements find no magnetic order, by magnetic susceptibility, on a powder (a Pauli paramagnet; Welter et al., Journal of Alloys and Compounds, 1993)."], "ground_state": {"method": "r²SCAN", "program": "dft", "energy_above_hull_meV_per_atom": 37}, "notes_on_the_results": {"notes": ["By their coarse meshes of k-points, the list's energies can be several meV off.", "Spins are opposed in 1/4 of the Co–Co pairs at 3.05 Å and in half at 4.32 Å. The spins form (111) layers 2.8 Å apart, two up and two down.", "This is the lowest state found from 12 collinear starts. The list's distances and energies, per Co, are from rougher runs with fewer k-points, on the structure relaxed from parallel spins. With the two compared states relaxed and with the full k-points, this state lies 34 meV per Co below parallel spins. The list leaves out further states, from −8.1 up.", "In its magnetic order, a distortion shifts atoms by up to 0.05 Å, which is averaged out in the structure that is given."]}}